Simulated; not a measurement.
{"formula": "ZnGaAlTe4", "space_group": "I-4", "property": "Bader charges", "method": {"name": "r²SCAN+rVV10, with Bader's analysis of the density", "program": "our DFT code", "known_error": "In our tests on over 100 crystals, our DFT code's and VASP's mean charges of an element differed by 0.01 e in the median, and by about 0.3 e at most, in perchlorates, where our DFT code's match a calculation with all the electrons."}, "notes": ["A Bader charge is not an oxidation state: in a salt it's usually smaller, and in an alloy it also counts how the atoms share the space.", "Our own script averages the atoms' charges, and gives any maximum of the density on a bond between two like atoms of a non-metal or metalloid to those atoms.", "The values leave out spin–orbit coupling.", "The remaining notes are on the crystal's structure and ground state.", "The gap in r²SCAN+rVV10 is typically 20 to 30% too narrow, by our tests.", "With spin–orbit coupling a gap in r²SCAN+rVV10 is usually too narrow, so it needn't be nearer the real one than the gap without."], "structure": {"cell": {"a": 5.988, "c": 11.8}, "sites": [["Zn", "2a", 0, 0, 0], ["Ga", "2b", 0, 0, 0.5], ["Al", "2c", 0, 0.5, 0.25], ["Te", "8g", 0.2336, 0.2634, 0.6335]], "relaxed_in": "r²SCAN+rVV10", "starting_structure": "a calculated one, made by putting other elements into a structure from the Materials Project or the Crystallography Open Database and relaxing it with the learned potential PET-OMat"}, "values": {"mean_charges_e": {"Zn": 0.58, "Ga": 0.7, "Al": 1.98, "Te": -0.81}, "mean_basin_volumes_Å3": {"Zn": 17.1, "Ga": 17.9, "Al": 8.6, "Te": 42.0}}, "ground_state": {"method": "r²SCAN+rVV10", "program": "our DFT code", "energy_above_hull_meV_per_atom": 1, "magnetic_order": "none"}, "run_times": {"this_property": ["Our DFT code, r²SCAN+rVV10 single point with Bader charges (7 atoms, 200 k-points): 31 s on 4 vCPUs (AMD EPYC)."]}}